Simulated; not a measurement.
{"material": "amorphous Ca₀.₇Y₀.₃O₁.₁₅ on 4H-SiC", "family": "amorphous insulators on GaN and silicon carbide", "design": {"channel": "4H-SiC", "host": "Ca", "guest": "Y", "share": 0.3, "nitrogen": 0}, "what": "one periodic stack of amorphous Ca₀.₇Y₀.₃O₁.₁₅ and 4H-SiC(0001), with two interfaces", "formula": "Ca33Y14C120H24O66Si120", "method": "Quenched from the melt with the learned potential PET-MAD, and partly relaxed in r²SCAN with the channel's inner planes held. The barriers use this stack's line-up, HSE06 edges for the channel, and dielectric-dependent PBE0 edges for the vibrating glass. The channel is two mirrored halves, whose backs are capped with hydrogen and face each other across a gap.", "check_against_measurements": {"summary": "Barriers for holes were compared with 18 photoemission values from three groups, mostly of simple oxides on GaN. A change of insulator within one group's values was 0.63 eV off, against 1.03 eV for predicting no change, but among the metal oxides alone it was hardly better than predicting no change. Barriers for electrons failed the same check (1.6 eV off, no better than no change), and oxynitrides, the interface's own dipole and the other properties are unchecked.", "properties": {"barrier for holes": {"bar": "missed, with an error in a change of 0.63 eV, where 0.5 was allowed and predicting no change gives 1.03", "least_change_taken_as_resolved": "0.65 eV"}}, "failed": {"barrier for electrons": "an error in a change of 1.63 eV, against a bar of 0.50 and 1.60 for predicting no change"}}, "known_limit": "Against 12 measured cases on GaN and SiC, ten of this method's conduction edges were within about 0.8 eV, as often high as low. MgO's was about 3 eV too low, and that of an oxide of Al and Ti 1.5 eV too high. So a change in the barrier for electrons between insulators was no better than predicting none.", "caveats": ["By our own rule, a cell is partly crystallised if its cations' strongest Bragg peak is over half a perfect crystal's. Glassy ones have 0.15 to 0.4 of it, and some lie between.", "The hybrid's gaps of these glasses can miss those of real films by about 2 eV either way. Silica's is 9.9 eV against a measured 8.9 (Afanas'ev and Stesmans, 2000), and MgO's barriers on GaN are 2.3 eV for holes and 0.1 for electrons, against a measured 1.2 and 2.8 (Supardan and colleagues, 2019)."], "quench_ps": 13.8, "partly_crystallised": false, "strongest_bragg_peak_of_the_cations": 0.314, "barriers_ev": {"electrons": -1.303, "holes": 3.31}, "r2scan_gap_at_one_k_point_ev": 0.723, "largest_force_left_ev_angstrom": 0.068, "structure_from_learned_potential": {"lattice_angstrom": [[9.228, 5.328, 0.0], [-9.228, 5.328, 0.0], [0.0, 0.0, 52.839]], "sites_fractional": [["Si", 0.0028, 0.5056, 0.519], ["Si", 0.1679, 0.8306, 0.5195], ["Si", 0.0043, 0.0023, 0.519], ["Si", 0.1621, 0.3374, 0.5188], ["Si", 0.3425, 0.6715, 0.519], ["Si", 0.3291, 0.168, 0.5187], ["Si", 0.496, 0.4925, 0.5197], ["Si", 0.6708, 0.8366, 0.519], ["Si", 0.4996, 0.0123, 0.5192], ["Si", 0.6785, 0.3407, 0.5197], ["Si", 0.8314, 0.6711, 0.5203], ["Si", 0.8307, 0.1611, 0.5201], ["C", 0.1721, 0.6677, 0.507], ["C", 0.3297, 0.0008, 0.5069], ["C", 0.166, 0.1714, 0.5066], ["C", 0.334, 0.5008, 0.5071], ["C", 0.5047, 0.8424, 0.5076], ["C", 0.5035, 0.3312, 0.5075], ["C", 0.6626, 0.6652, 0.5075], ["C", 0.8366, 0.0004, 0.5068], ["C", 0.6705, 0.1706, 0.5072], ["C", 0.8378, 0.5078, 0.507], ["C", 0.0017, 0.8338, 0.5075], ["C", 0.9943, 0.3334, 0.5073], ["Si", 0.1676, 0.6667, 0.4712], ["Si", 0.3324, 0.9999, 0.4712], ["Si", 0.1664, 0.1675, 0.4711], ["Si", 0.3336, 0.5002, 0.4713], ["Si", 0.5009, 0.8352, 0.4715], ["Si", 0.5009, 0.333, 0.4715], ["Si", 0.6658, 0.6661, 0.4716], ["Si", 0.834, 0.0002, 0.4712], ["Si", 0.6676, 0.1675, 0.4714], ["Si", 0.8339, 0.5015, 0.4714], ["Si", 0.0001, 0.8331, 0.4715], ["Si", 0.9983, 0.333, 0.4714], ["C", 0.1667, 0.5, 0.4592], ["C", 0.3333, 0.8333, 0.4592], ["C", 0.1667, 1.0, 0.4592], ["C", 0.3333, 0.3333, 0.4592], ["C", 0.5, 0.6667, 0.4592], ["C", 0.5, 0.1667, 0.4592], ["C", 0.6667, 0.5, 0.4592], ["C", 0.8333, 0.8333, 0.4592], ["C", 0.6667, 1.0, 0.4592], ["C", 0.8333, 0.3333, 0.4592], ["C", 0.0, 0.6667, 0.4592], ["C", 0.0, 0.1667, 0.4592], ["Si", 0.1667, 0.5, 0.4233], ["Si", 0.3333, 0.8333, 0.4233], ["Si", 0.1667, 1.0, 0.4233], ["Si", 0.3333, 0.3333, 0.4233], ["Si", 0.5, 0.6667, 0.4233], ["Si", 0.5, 0.1667, 0.4233], ["Si", 0.6667, 0.5, 0.4233], ["Si", 0.8333, 0.8333, 0.4233], ["Si", 0.6667, 1.0, 0.4233], ["Si", 0.8333, 0.3333, 0.4233], ["Si", 0.0, 0.6667, 0.4233], ["Si", 0.0, 0.1667, 0.4233], ["C", 0.1667, 0.6667, 0.4114], ["C", 0.3333, 0.0, 0.4114], ["C", 0.1667, 0.1667, 0.4114], ["C", 0.3333, 0.5, 0.4114], ["C", 0.5, 0.8333, 0.4114], ["C", 0.5, 0.3333, 0.4114], ["C", 0.6667, 0.6667, 0.4114], ["C", 0.8333, 0.0, 0.4114], ["C", 0.6667, 0.1667, 0.4114], ["C", 0.8333, 0.5, 0.4114], ["C", 0.0, 0.8333, 0.4114], ["C", 0.0, 0.3333, 0.4114], ["Si", 0.1667, 0.6667, 0.3757], ["Si", 0.3333, 0.0, 0.3757], ["Si", 0.1667, 0.1667, 0.3757], ["Si", 0.3333, 0.5, 0.3757], ["Si", 0.5, 0.8333, 0.3757], ["Si", 0.5, 0.3333, 0.3757], ["Si", 0.6667, 0.6667, 0.3757], ["Si", 0.8333, 0.0, 0.3757], ["Si", 0.6667, 0.1667, 0.3757], ["Si", 0.8333, 0.5, 0.3757], ["Si", 0.0, 0.8333, 0.3757], ["Si", 0.0, 0.3333, 0.3757], ["C", 1.0, 0.5, 0.3639], ["C", 0.1667, 0.8333, 0.3639], ["C", 0.0, 0.0, 0.3639], ["C", 0.1667, 0.3333, 0.3639], ["C", 0.3333, 0.6667, 0.3639], ["C", 0.3333, 0.1667, 0.3639], ["C", 0.5, 0.5, 0.3639], ["C", 0.6667, 0.8333, 0.3639], ["C", 0.5, 1.0, 0.3639], ["C", 0.6667, 0.3333, 0.3639], ["C", 0.8333, 0.6667, 0.3639], ["C", 0.8333, 0.1667, 0.3639], ["Si", 1.0, 0.5, 0.328], ["Si", 0.1667, 0.8333, 0.328], ["Si", 0.0, 0.0, 0.328], ["Si", 0.1667, 0.3333, 0.328], ["Si", 0.3333, 0.6667, 0.328], ["Si", 0.3333, 0.1667, 0.328], ["Si", 0.5, 0.5, 0.328], ["Si", 0.6667, 0.8333, 0.328], ["Si", 0.5, 1.0, 0.328], ["Si", 0.6667, 0.3333, 0.328], ["Si", 0.8333, 0.6667, 0.328], ["Si", 0.8333, 0.1667, 0.328], ["C", 0.1667, 0.6667, 0.3161], ["C", 0.3333, 0.0, 0.3161], ["C", 0.1667, 0.1667, 0.3161], ["C", 0.3333, 0.5, 0.3161], ["C", 0.5, 0.8333, 0.3161], ["C", 0.5, 0.3333, 0.3161], ["C", 0.6667, 0.6667, 0.3161], ["C", 0.8333, 0.0, 0.3161], ["C", 0.6667, 0.1667, 0.3161], ["C", 0.8333, 0.5, 0.3161], ["C", 0.0, 0.8333, 0.3161], ["C", 0.0, 0.3333, 0.3161], ["H", 0.1667, 0.6667, 0.2958], ["H", 0.3333, 0.0, 0.2958], ["H", 0.1667, 0.1667, 0.2958], ["H", 0.3333, 0.5, 0.2958], ["H", 0.5, 0.8333, 0.2958], ["H", 0.5, 0.3333, 0.2958], ["H", 0.6667, 0.6667, 0.2958], ["H", 0.8333, 0.0, 0.2958], ["H", 0.6667, 0.1667, 0.2958], ["H", 0.8333, 0.5, 0.2958], ["H", 0.0, 0.8333, 0.2958], ["H", 0.0, 0.3333, 0.2958], ["Si", 0.0168, 0.4985, 0.0], ["Si", 0.1611, 0.8281, 0.9985], ["Si", 0.9986, 0.9968, 0.0], ["Si", 0.1648, 0.3257, 0.0033], ["Si", 0.3415, 0.6801, 0.0003], ["Si", 0.3295, 0.1617, 0.9993], ["Si", 0.4952, 0.4999, 0.9978], ["Si", 0.6703, 0.8359, 0.9995], ["Si", 0.4987, 0.0035, 0.9984], ["Si", 0.6659, 0.3334, 0.998], ["Si", 0.8328, 0.666, 0.9987], ["Si", 0.832, 0.1661, 0.9989], ["C", 0.1715, 0.6693, 0.0122], ["C", 0.3306, 0.9965, 0.0113], ["C", 0.1662, 0.1608, 0.0131], ["C", 0.3324, 0.5035, 0.0112], ["C", 0.5064, 0.8407, 0.0119], ["C", 0.4989, 0.334, 0.0104], ["C", 0.6644, 0.6642, 0.0107], ["C", 0.8339, 0.0011, 0.0119], ["C", 0.6659, 0.1683, 0.0108], ["C", 0.8398, 0.4993, 0.0096], ["C", 0.9971, 0.8302, 0.0117], ["C", 0.9988, 0.3285, 0.0129], ["Si", 0.1675, 0.6675, 0.0476], ["Si", 0.3328, 0.9992, 0.047], ["Si", 0.1665, 0.1648, 0.0481], ["Si", 0.3339, 0.5014, 0.0474], ["Si", 0.5012, 0.8352, 0.0475], ["Si", 0.5, 0.3337, 0.0468], ["Si", 0.6662, 0.666, 0.047], ["Si", 0.8333, 0.0003, 0.0474], ["Si", 0.6662, 0.1668, 0.0469], ["Si", 0.8346, 0.4998, 0.0466], ["Si", 0.9995, 0.8327, 0.0473], ["Si", 0.9989, 0.3322, 0.0481], ["C", 0.1667, 0.5, 0.0595], ["C", 0.3333, 0.8333, 0.0595], ["C", 0.1667, 1.0, 0.0595], ["C", 0.3333, 0.3333, 0.0595], ["C", 0.5, 0.6667, 0.0595], ["C", 0.5, 0.1667, 0.0595], ["C", 0.6667, 0.5, 0.0595], ["C", 0.8333, 0.8333, 0.0595], ["C", 0.6667, 1.0, 0.0595], ["C", 0.8333, 0.3333, 0.0595], ["C", 0.0, 0.6667, 0.0595], ["C", 0.0, 0.1667, 0.0595], ["Si", 0.1667, 0.5, 0.0953], ["Si", 0.3333, 0.8333, 0.0953], ["Si", 0.1667, 1.0, 0.0953], ["Si", 0.3333, 0.3333, 0.0953], ["Si", 0.5, 0.6667, 0.0953], ["Si", 0.5, 0.1667, 0.0953], ["Si", 0.6667, 0.5, 0.0953], ["Si", 0.8333, 0.8333, 0.0953], ["Si", 0.6667, 1.0, 0.0953], ["Si", 0.8333, 0.3333, 0.0953], ["Si", 0.0, 0.6667, 0.0953], ["Si", 0.0, 0.1667, 0.0953], ["C", 0.1667, 0.6667, 0.1072], ["C", 0.3333, 0.0, 0.1072], ["C", 0.1667, 0.1667, 0.1072], ["C", 0.3333, 0.5, 0.1072], ["C", 0.5, 0.8333, 0.1072], ["C", 0.5, 0.3333, 0.1072], ["C", 0.6667, 0.6667, 0.1072], ["C", 0.8333, 0.0, 0.1072], ["C", 0.6667, 0.1667, 0.1072], ["C", 0.8333, 0.5, 0.1072], ["C", 0.0, 0.8333, 0.1072], ["C", 0.0, 0.3333, 0.1072], ["Si", 0.1667, 0.6667, 0.143], ["Si", 0.3333, 0.0, 0.143], ["Si", 0.1667, 0.1667, 0.143], ["Si", 0.3333, 0.5, 0.143], ["Si", 0.5, 0.8333, 0.143], ["Si", 0.5, 0.3333, 0.143], ["Si", 0.6667, 0.6667, 0.143], ["Si", 0.8333, 0.0, 0.143], ["Si", 0.6667, 0.1667, 0.143], ["Si", 0.8333, 0.5, 0.143], ["Si", 0.0, 0.8333, 0.143], ["Si", 0.0, 0.3333, 0.143], ["C", 1.0, 0.5, 0.1548], ["C", 0.1667, 0.8333, 0.1548], ["C", 0.0, 0.0, 0.1548], ["C", 0.1667, 0.3333, 0.1548], ["C", 0.3333, 0.6667, 0.1548], ["C", 0.3333, 0.1667, 0.1548], ["C", 0.5, 0.5, 0.1548], ["C", 0.6667, 0.8333, 0.1548], ["C", 0.5, 1.0, 0.1548], ["C", 0.6667, 0.3333, 0.1548], ["C", 0.8333, 0.6667, 0.1548], ["C", 0.8333, 0.1667, 0.1548], ["Si", 1.0, 0.5, 0.1906], ["Si", 0.1667, 0.8333, 0.1906], ["Si", 0.0, 0.0, 0.1906], ["Si", 0.1667, 0.3333, 0.1906], ["Si", 0.3333, 0.6667, 0.1906], ["Si", 0.3333, 0.1667, 0.1906], ["Si", 0.5, 0.5, 0.1906], ["Si", 0.6667, 0.8333, 0.1906], ["Si", 0.5, 1.0, 0.1906], ["Si", 0.6667, 0.3333, 0.1906], ["Si", 0.8333, 0.6667, 0.1906], ["Si", 0.8333, 0.1667, 0.1906], ["C", 0.1667, 0.6667, 0.2025], ["C", 0.3333, 0.0, 0.2025], ["C", 0.1667, 0.1667, 0.2025], ["C", 0.3333, 0.5, 0.2025], ["C", 0.5, 0.8333, 0.2025], ["C", 0.5, 0.3333, 0.2025], ["C", 0.6667, 0.6667, 0.2025], ["C", 0.8333, 0.0, 0.2025], ["C", 0.6667, 0.1667, 0.2025], ["C", 0.8333, 0.5, 0.2025], ["C", 0.0, 0.8333, 0.2025], ["C", 0.0, 0.3333, 0.2025], ["H", 0.1667, 0.6667, 0.2228], ["H", 0.3333, 0.0, 0.2228], ["H", 0.1667, 0.1667, 0.2228], ["H", 0.3333, 0.5, 0.2228], ["H", 0.5, 0.8333, 0.2228], ["H", 0.5, 0.3333, 0.2228], ["H", 0.6667, 0.6667, 0.2228], ["H", 0.8333, 0.0, 0.2228], ["H", 0.6667, 0.1667, 0.2228], ["H", 0.8333, 0.5, 0.2228], ["H", 0.0, 0.8333, 0.2228], ["H", 0.0, 0.3333, 0.2228], ["Ca", 0.9916, 0.6364, 0.7091], ["O", 0.8189, 0.6761, 0.5509], ["Y", 0.6969, 0.9808, 0.7419], ["O", 0.1727, 0.8178, 0.5506], ["O", 0.2167, 0.4431, 0.7224], ["Ca", 0.1437, 0.4304, 0.6289], ["Ca", 0.5754, 0.6978, 0.7901], ["O", 0.145, 0.8104, 0.9683], ["O", 0.7563, 0.8341, 0.7622], ["O", 0.7617, 0.0989, 0.7043], ["O", 0.3669, 0.1568, 0.9089], ["O", 0.4751, 0.419, 0.7053], ["Ca", 0.8299, 0.9856, 0.8834], ["O", 0.9768, 0.0161, 0.9151], ["O", 0.5168, 0.9347, 0.6554], ["Y", 0.4883, 0.7926, 0.8753], ["Ca", 0.4349, 0.0745, 0.6347], ["O", 0.2372, 0.3147, 0.6537], ["O", 0.0869, 0.4387, 0.8141], ["O", 0.4626, 0.5302, 0.7582], ["O", 0.6754, 0.8404, 0.9686], ["O", 0.3455, 0.538, 0.6045], ["Y", 0.5333, 0.8671, 0.9421], ["Y", 0.6399, 0.2128, 0.7105], ["O", 0.5456, 0.7776, 0.7172], ["Ca", 0.6089, 0.6451, 0.575], ["O", 0.1464, 0.3456, 0.5493], ["Y", 0.454, 0.7479, 0.6294], ["O", 0.3598, 0.8567, 0.8503], ["O", 0.9898, 0.9056, 0.6045], ["O", 0.0137, 0.0031, 0.5499], ["Ca", 0.5858, 0.9749, 0.826], ["Ca", 0.1028, 0.7242, 0.6374], ["Ca", 0.3424, 0.8635, 0.6854], ["O", 0.2332, 0.7589, 0.7239], ["Ca", 0.8252, 0.8219, 0.9412], ["O", 0.2365, 0.106, 0.7576], ["Ca", 0.6877, 0.4994, 0.6756], ["O", 0.3624, 0.7049, 0.969], ["O", 0.3422, 0.8437, 0.6033], ["Ca", 0.4747, 0.3139, 0.9438], ["O", 0.4969, 0.0409, 0.5498], ["Ca", 0.2827, 0.3349, 0.5769], ["O", 0.3212, 0.153, 0.9686], ["O", 0.8031, 0.1579, 0.8131], ["Ca", 0.3348, 0.1995, 0.6818], ["O", 0.8264, 0.6615, 0.9676], ["O", 0.7052, 0.3545, 0.5506], ["Ca", 0.3641, 0.5264, 0.6819], ["Ca", 0.9354, 0.2881, 0.7813], ["Ca", 0.2901, 0.6759, 0.8183], ["O", 0.0326, 0.5359, 0.604], ["Ca", 0.1799, 0.1891, 0.8943], ["O", 0.9179, 0.7933, 0.7209], ["Ca", 0.877, 0.5048, 0.9523], ["O", 0.4931, 0.0054, 0.9673], ["O", 0.1618, 0.3076, 0.9728], ["O", 0.034, 0.2051, 0.6018], ["O", 0.9352, 0.1473, 0.7496], ["O", 0.9918, 0.994, 0.9692], ["Ca", 0.0079, 0.2416, 0.7092], ["O", 0.5227, 0.7375, 0.8337], ["Ca", 0.7877, 0.7578, 0.6301], ["Y", 0.3263, 0.325, 0.7375], ["Ca", 0.1766, 0.9816, 0.5757], ["O", 0.0107, 0.5186, 0.5502], ["Ca", 0.43, 0.034, 0.8821], ["O", 0.6652, 0.341, 0.9668], ["Y", 0.8707, 0.9894, 0.5793], ["O", 0.604, 0.1162, 0.7481], ["O", 0.3139, 0.1669, 0.5495], ["O", 0.7785, 0.4431, 0.71], ["Ca", 0.4688, 0.4144, 0.6285], ["O", 0.6469, 0.0187, 0.868], ["O", 0.0516, 0.4934, 0.9695], ["O", 0.5689, 0.6536, 0.6552], ["O", 0.5346, 0.2907, 0.6562], ["O", 0.677, 0.5423, 0.6053], ["O", 0.8374, 0.1704, 0.968], ["Y", 0.0111, 0.9857, 0.746], ["Y", 0.1049, 0.0953, 0.6313], ["Y", 0.0041, 0.1654, 0.9457], ["O", 0.8233, 0.1393, 0.5514], ["Ca", 0.2892, 0.9721, 0.9421], ["O", 0.3649, 0.6834, 0.55], ["Ca", 0.6687, 0.6482, 0.7318], ["O", 0.3967, 0.8656, 0.9104], ["O", 0.1776, 0.3459, 0.9212], ["Ca", 0.3531, 0.9879, 0.7457], ["Y", 0.267, 0.4951, 0.9516], ["O", 0.6428, 0.8148, 0.9095], ["O", 0.4702, 0.4944, 0.9665], ["O", 0.9065, 0.9731, 0.6556], ["O", 0.3376, 0.1841, 0.605], ["Ca", 0.5078, 0.2351, 0.5711], ["Ca", 0.0164, 0.9079, 0.6836], ["O", 0.2505, 0.6389, 0.6558], ["Y", 0.2026, 0.6659, 0.5758], ["O", 0.6815, 0.8446, 0.5501], ["Ca", 0.8441, 0.5422, 0.5785], ["O", 0.1233, 0.1199, 0.7105], ["Y", 0.9487, 0.2831, 0.8413], ["O", 0.6626, 0.8478, 0.6027], ["O", 0.4121, 0.7701, 0.7798], ["O", 0.4109, 0.0737, 0.7058], ["O", 0.2156, 0.9761, 0.6555], ["Ca", 0.967, 0.3279, 0.5735], ["O", 0.4787, 0.4649, 0.5504], ["Ca", 0.5324, 0.895, 0.5717], ["Ca", 0.6908, 0.9169, 0.6759], ["Y", 0.3498, 0.6578, 0.7418], ["O", 0.0212, 0.1723, 0.8637], ["O", 0.9297, 0.6782, 0.6664]]}, "structure_after_r2scan": {"lattice_angstrom": [[9.228, 5.328, 0.0], [-9.228, 5.328, 0.0], [0.0, 0.0, 52.839]], "sites_fractional": [["Si", 0.0001, 0.5027, 0.5186], ["Si", 0.1664, 0.8308, 0.5188], ["Si", 0.0031, 0.0015, 0.5186], ["Si", 0.1626, 0.3357, 0.5186], ["Si", 0.339, 0.6683, 0.5187], ["Si", 0.3305, 0.1677, 0.5184], ["Si", 0.4953, 0.4935, 0.519], ["Si", 0.6701, 0.8345, 0.5187], ["Si", 0.4985, 0.007, 0.5188], ["Si", 0.6734, 0.3378, 0.5194], ["Si", 0.8312, 0.669, 0.5201], ["Si", 0.8293, 0.1602, 0.52], ["C", 0.1698, 0.6665, 0.507], ["C", 0.33, 0.0, 0.5069], ["C", 0.1662, 0.17, 0.5067], ["C", 0.3326, 0.4998, 0.5068], ["C", 0.5031, 0.8386, 0.5077], ["C", 0.5019, 0.3314, 0.5072], ["C", 0.6632, 0.6645, 0.5074], ["C", 0.8353, 0.9996, 0.5069], ["C", 0.6683, 0.1685, 0.5074], ["C", 0.8353, 0.5048, 0.5071], ["C", 0.0002, 0.833, 0.5074], ["C", 0.9943, 0.3318, 0.5074], ["Si", 0.1672, 0.6665, 0.4711], ["Si", 0.3326, 0.9999, 0.4711], ["Si", 0.1665, 0.1673, 0.471], ["Si", 0.3332, 0.4999, 0.4711], ["Si", 0.5007, 0.8344, 0.4714], ["Si", 0.5006, 0.3329, 0.4713], ["Si", 0.666, 0.666, 0.4714], ["Si", 0.8337, 0.0001, 0.4711], ["Si", 0.6673, 0.1672, 0.4714], ["Si", 0.8335, 0.5009, 0.4713], ["Si", 0.9998, 0.8329, 0.4714], ["Si", 0.9982, 0.3326, 0.4713], ["C", 0.1667, 0.5, 0.4592], ["C", 0.3333, 0.8333, 0.4592], ["C", 0.1667, 1.0, 0.4592], ["C", 0.3333, 0.3333, 0.4592], ["C", 0.5, 0.6667, 0.4592], ["C", 0.5, 0.1667, 0.4592], ["C", 0.6667, 0.5, 0.4592], ["C", 0.8333, 0.8333, 0.4592], ["C", 0.6667, 1.0, 0.4592], ["C", 0.8333, 0.3333, 0.4592], ["C", 0.0, 0.6667, 0.4592], ["C", 0.0, 0.1667, 0.4592], ["Si", 0.1667, 0.5, 0.4233], ["Si", 0.3333, 0.8333, 0.4233], ["Si", 0.1667, 1.0, 0.4233], ["Si", 0.3333, 0.3333, 0.4233], ["Si", 0.5, 0.6667, 0.4233], ["Si", 0.5, 0.1667, 0.4233], ["Si", 0.6667, 0.5, 0.4233], ["Si", 0.8333, 0.8333, 0.4233], ["Si", 0.6667, 1.0, 0.4233], ["Si", 0.8333, 0.3333, 0.4233], ["Si", 0.0, 0.6667, 0.4233], ["Si", 0.0, 0.1667, 0.4233], ["C", 0.1667, 0.6667, 0.4114], ["C", 0.3333, 0.0, 0.4114], ["C", 0.1667, 0.1667, 0.4114], ["C", 0.3333, 0.5, 0.4114], ["C", 0.5, 0.8333, 0.4114], ["C", 0.5, 0.3333, 0.4114], ["C", 0.6667, 0.6667, 0.4114], ["C", 0.8333, 0.0, 0.4114], ["C", 0.6667, 0.1667, 0.4114], ["C", 0.8333, 0.5, 0.4114], ["C", 0.0, 0.8333, 0.4114], ["C", 0.0, 0.3333, 0.4114], ["Si", 0.1667, 0.6667, 0.3757], ["Si", 0.3333, 0.0, 0.3757], ["Si", 0.1667, 0.1667, 0.3757], ["Si", 0.3333, 0.5, 0.3757], ["Si", 0.5, 0.8333, 0.3757], ["Si", 0.5, 0.3333, 0.3757], ["Si", 0.6667, 0.6667, 0.3757], ["Si", 0.8333, 0.0, 0.3757], ["Si", 0.6667, 0.1667, 0.3757], ["Si", 0.8333, 0.5, 0.3757], ["Si", 0.0, 0.8333, 0.3757], ["Si", 0.0, 0.3333, 0.3757], ["C", 1.0, 0.5, 0.3639], ["C", 0.1667, 0.8333, 0.3639], ["C", 0.0, 0.0, 0.3639], ["C", 0.1667, 0.3333, 0.3639], ["C", 0.3333, 0.6667, 0.3639], ["C", 0.3333, 0.1667, 0.3639], ["C", 0.5, 0.5, 0.3639], ["C", 0.6667, 0.8333, 0.3639], ["C", 0.5, 1.0, 0.3639], ["C", 0.6667, 0.3333, 0.3639], ["C", 0.8333, 0.6667, 0.3639], ["C", 0.8333, 0.1667, 0.3639], ["Si", 1.0, 0.5, 0.328], ["Si", 0.1667, 0.8333, 0.328], ["Si", 0.0, 0.0, 0.328], ["Si", 0.1667, 0.3333, 0.328], ["Si", 0.3333, 0.6667, 0.328], ["Si", 0.3333, 0.1667, 0.328], ["Si", 0.5, 0.5, 0.328], ["Si", 0.6667, 0.8333, 0.328], ["Si", 0.5, 1.0, 0.328], ["Si", 0.6667, 0.3333, 0.328], ["Si", 0.8333, 0.6667, 0.328], ["Si", 0.8333, 0.1667, 0.328], ["C", 0.1667, 0.6667, 0.3161], ["C", 0.3333, 0.0, 0.3161], ["C", 0.1667, 0.1667, 0.3161], ["C", 0.3333, 0.5, 0.3161], ["C", 0.5, 0.8333, 0.3161], ["C", 0.5, 0.3333, 0.3161], ["C", 0.6667, 0.6667, 0.3161], ["C", 0.8333, 0.0, 0.3161], ["C", 0.6667, 0.1667, 0.3161], ["C", 0.8333, 0.5, 0.3161], ["C", 0.0, 0.8333, 0.3161], ["C", 0.0, 0.3333, 0.3161], ["H", 0.1667, 0.6667, 0.2958], ["H", 0.3333, 0.0, 0.2958], ["H", 0.1667, 0.1667, 0.2958], ["H", 0.3333, 0.5, 0.2958], ["H", 0.5, 0.8333, 0.2958], ["H", 0.5, 0.3333, 0.2958], ["H", 0.6667, 0.6667, 0.2958], ["H", 0.8333, 0.0, 0.2958], ["H", 0.6667, 0.1667, 0.2958], ["H", 0.8333, 0.5, 0.2958], ["H", 0.0, 0.8333, 0.2958], ["H", 0.0, 0.3333, 0.2958], ["Si", 0.017, 0.4979, 0.0003], ["Si", 0.1595, 0.8272, 0.9987], ["Si", 0.9983, 0.997, 0.0004], ["Si", 0.1635, 0.3242, 0.0031], ["Si", 0.3403, 0.6791, 0.0003], ["Si", 0.3295, 0.1624, 0.9997], ["Si", 0.4941, 0.4995, 0.9979], ["Si", 0.6697, 0.8353, 0.9998], ["Si", 0.4977, 0.0028, 0.9988], ["Si", 0.6649, 0.3322, 0.9982], ["Si", 0.8318, 0.6653, 0.9989], ["Si", 0.83, 0.165, 0.9992], ["C", 0.1711, 0.6693, 0.0122], ["C", 0.3296, 0.9961, 0.0112], ["C", 0.166, 0.1607, 0.0132], ["C", 0.3309, 0.5023, 0.011], ["C", 0.5055, 0.8397, 0.0118], ["C", 0.4987, 0.3342, 0.0105], ["C", 0.6637, 0.6639, 0.0107], ["C", 0.8333, 0.0007, 0.0119], ["C", 0.6647, 0.1674, 0.0109], ["C", 0.8394, 0.4986, 0.0095], ["C", 0.9963, 0.83, 0.0117], ["C", 0.998, 0.3274, 0.0128], ["Si", 0.1676, 0.6675, 0.0477], ["Si", 0.3324, 0.9989, 0.0471], ["Si", 0.1663, 0.1647, 0.0482], ["Si", 0.3334, 0.5011, 0.0474], ["Si", 0.5011, 0.835, 0.0475], ["Si", 0.5, 0.3337, 0.0469], ["Si", 0.666, 0.6659, 0.047], ["Si", 0.8332, 0.0002, 0.0475], ["Si", 0.666, 0.1666, 0.0471], ["Si", 0.8348, 0.4997, 0.0467], ["Si", 0.9993, 0.8327, 0.0474], ["Si", 0.9988, 0.3318, 0.0481], ["C", 0.1667, 0.5, 0.0595], ["C", 0.3333, 0.8333, 0.0595], ["C", 0.1667, 1.0, 0.0595], ["C", 0.3333, 0.3333, 0.0595], ["C", 0.5, 0.6667, 0.0595], ["C", 0.5, 0.1667, 0.0595], ["C", 0.6667, 0.5, 0.0595], ["C", 0.8333, 0.8333, 0.0595], ["C", 0.6667, 1.0, 0.0595], ["C", 0.8333, 0.3333, 0.0595], ["C", 0.0, 0.6667, 0.0595], ["C", 0.0, 0.1667, 0.0595], ["Si", 0.1667, 0.5, 0.0953], ["Si", 0.3333, 0.8333, 0.0953], ["Si", 0.1667, 1.0, 0.0953], ["Si", 0.3333, 0.3333, 0.0953], ["Si", 0.5, 0.6667, 0.0953], ["Si", 0.5, 0.1667, 0.0953], ["Si", 0.6667, 0.5, 0.0953], ["Si", 0.8333, 0.8333, 0.0953], ["Si", 0.6667, 1.0, 0.0953], ["Si", 0.8333, 0.3333, 0.0953], ["Si", 0.0, 0.6667, 0.0953], ["Si", 0.0, 0.1667, 0.0953], ["C", 0.1667, 0.6667, 0.1072], ["C", 0.3333, 0.0, 0.1072], ["C", 0.1667, 0.1667, 0.1072], ["C", 0.3333, 0.5, 0.1072], ["C", 0.5, 0.8333, 0.1072], ["C", 0.5, 0.3333, 0.1072], ["C", 0.6667, 0.6667, 0.1072], ["C", 0.8333, 0.0, 0.1072], ["C", 0.6667, 0.1667, 0.1072], ["C", 0.8333, 0.5, 0.1072], ["C", 0.0, 0.8333, 0.1072], ["C", 0.0, 0.3333, 0.1072], ["Si", 0.1667, 0.6667, 0.143], ["Si", 0.3333, 0.0, 0.143], ["Si", 0.1667, 0.1667, 0.143], ["Si", 0.3333, 0.5, 0.143], ["Si", 0.5, 0.8333, 0.143], ["Si", 0.5, 0.3333, 0.143], ["Si", 0.6667, 0.6667, 0.143], ["Si", 0.8333, 0.0, 0.143], ["Si", 0.6667, 0.1667, 0.143], ["Si", 0.8333, 0.5, 0.143], ["Si", 0.0, 0.8333, 0.143], ["Si", 0.0, 0.3333, 0.143], ["C", 1.0, 0.5, 0.1548], ["C", 0.1667, 0.8333, 0.1548], ["C", 0.0, 0.0, 0.1548], ["C", 0.1667, 0.3333, 0.1548], ["C", 0.3333, 0.6667, 0.1548], ["C", 0.3333, 0.1667, 0.1548], ["C", 0.5, 0.5, 0.1548], ["C", 0.6667, 0.8333, 0.1548], ["C", 0.5, 1.0, 0.1548], ["C", 0.6667, 0.3333, 0.1548], ["C", 0.8333, 0.6667, 0.1548], ["C", 0.8333, 0.1667, 0.1548], ["Si", 1.0, 0.5, 0.1906], ["Si", 0.1667, 0.8333, 0.1906], ["Si", 0.0, 0.0, 0.1906], ["Si", 0.1667, 0.3333, 0.1906], ["Si", 0.3333, 0.6667, 0.1906], ["Si", 0.3333, 0.1667, 0.1906], ["Si", 0.5, 0.5, 0.1906], ["Si", 0.6667, 0.8333, 0.1906], ["Si", 0.5, 1.0, 0.1906], ["Si", 0.6667, 0.3333, 0.1906], ["Si", 0.8333, 0.6667, 0.1906], ["Si", 0.8333, 0.1667, 0.1906], ["C", 0.1667, 0.6667, 0.2025], ["C", 0.3333, 0.0, 0.2025], ["C", 0.1667, 0.1667, 0.2025], ["C", 0.3333, 0.5, 0.2025], ["C", 0.5, 0.8333, 0.2025], ["C", 0.5, 0.3333, 0.2025], ["C", 0.6667, 0.6667, 0.2025], ["C", 0.8333, 0.0, 0.2025], ["C", 0.6667, 0.1667, 0.2025], ["C", 0.8333, 0.5, 0.2025], ["C", 0.0, 0.8333, 0.2025], ["C", 0.0, 0.3333, 0.2025], ["H", 0.1667, 0.6667, 0.2228], ["H", 0.3333, 0.0, 0.2228], ["H", 0.1667, 0.1667, 0.2228], ["H", 0.3333, 0.5, 0.2228], ["H", 0.5, 0.8333, 0.2228], ["H", 0.5, 0.3333, 0.2228], ["H", 0.6667, 0.6667, 0.2228], ["H", 0.8333, 0.0, 0.2228], ["H", 0.6667, 0.1667, 0.2228], ["H", 0.8333, 0.5, 0.2228], ["H", 0.0, 0.8333, 0.2228], ["H", 0.0, 0.3333, 0.2228], ["Ca", 0.9782, 0.6167, 0.7093], ["O", 0.8218, 0.6721, 0.551], ["Y", 0.6887, 0.9666, 0.7419], ["O", 0.1684, 0.8202, 0.5502], ["O", 0.2066, 0.4243, 0.7228], ["Ca", 0.1426, 0.4166, 0.6285], ["Ca", 0.5568, 0.6738, 0.7907], ["O", 0.1428, 0.809, 0.9683], ["O", 0.7379, 0.8129, 0.7627], ["O", 0.7531, 0.0778, 0.7042], ["O", 0.3615, 0.1616, 0.9087], ["O", 0.4657, 0.4006, 0.7056], ["Ca", 0.8398, 0.9571, 0.8832], ["O", 0.98, 0.0153, 0.9156], ["O", 0.51, 0.918, 0.6562], ["Y", 0.5027, 0.8079, 0.8759], ["Ca", 0.4236, 0.0536, 0.6349], ["O", 0.2328, 0.2997, 0.6543], ["O", 0.0598, 0.4101, 0.8188], ["O", 0.4483, 0.509, 0.7586], ["O", 0.675, 0.8406, 0.9685], ["O", 0.3526, 0.5189, 0.6071], ["Y", 0.5332, 0.8683, 0.9433], ["Y", 0.6251, 0.1872, 0.7083], ["O", 0.5307, 0.7584, 0.718], ["Ca", 0.6206, 0.6405, 0.5744], ["O", 0.1504, 0.3418, 0.5493], ["Y", 0.4506, 0.7328, 0.629], ["O", 0.3681, 0.8654, 0.8502], ["O", 0.9817, 0.8981, 0.6037], ["O", 0.0112, 0.0038, 0.5497], ["Ca", 0.5734, 0.9529, 0.8236], ["Ca", 0.0963, 0.7035, 0.6374], ["Ca", 0.3318, 0.8388, 0.6853], ["O", 0.2183, 0.7371, 0.7246], ["Ca", 0.8303, 0.8235, 0.9433], ["O", 0.2232, 0.087, 0.7578], ["Ca", 0.6824, 0.4834, 0.6755], ["O", 0.362, 0.7044, 0.9686], ["O", 0.3426, 0.831, 0.6039], ["Ca", 0.4784, 0.3194, 0.9449], ["O", 0.4941, 0.0247, 0.5497], ["Ca", 0.2952, 0.3358, 0.5756], ["O", 0.3228, 0.1567, 0.9689], ["O", 0.7946, 0.1221, 0.8102], ["Ca", 0.3253, 0.1822, 0.6813], ["O", 0.8247, 0.659, 0.9677], ["O", 0.6909, 0.3476, 0.5506], ["Ca", 0.3572, 0.51, 0.6816], ["Ca", 0.9473, 0.2687, 0.7835], ["Ca", 0.2743, 0.6509, 0.8214], ["O", 0.0341, 0.5289, 0.6038], ["Ca", 0.177, 0.1962, 0.8951], ["O", 0.9022, 0.7741, 0.7208], ["Ca", 0.8769, 0.502, 0.9538], ["O", 0.4909, 0.0039, 0.9674], ["O", 0.1599, 0.3039, 0.9724], ["O", 0.0296, 0.1963, 0.6024], ["O", 0.9275, 0.1302, 0.7495], ["O", 0.9923, 0.9956, 0.9695], ["Ca", 0.9979, 0.2249, 0.709], ["O", 0.5085, 0.7183, 0.8341], ["Ca", 0.7829, 0.7478, 0.6293], ["Y", 0.3148, 0.3056, 0.7373], ["Ca", 0.1682, 0.9823, 0.5747], ["O", 0.0052, 0.5125, 0.55], ["Ca", 0.4045, 0.0303, 0.8818], ["O", 0.6645, 0.3387, 0.9669], ["Y", 0.8654, 0.9856, 0.5784], ["O", 0.5828, 0.0889, 0.7465], ["O", 0.3214, 0.1672, 0.5496], ["O", 0.7715, 0.4152, 0.7088], ["Ca", 0.4655, 0.399, 0.6283], ["O", 0.6841, 0.024, 0.8634], ["O", 0.0544, 0.4927, 0.9696], ["O", 0.568, 0.6417, 0.6564], ["O", 0.53, 0.2713, 0.6574], ["O", 0.6771, 0.5312, 0.6061], ["O", 0.831, 0.1674, 0.968], ["Y", 0.0004, 0.9688, 0.7456], ["Y", 0.0984, 0.0822, 0.6308], ["Y", 0.9977, 0.1649, 0.9463], ["O", 0.8225, 0.1391, 0.5516], ["Ca", 0.2886, 0.978, 0.9441], ["O", 0.3546, 0.6766, 0.5501], ["Ca", 0.652, 0.632, 0.7321], ["O", 0.4109, 0.8785, 0.9086], ["O", 0.1591, 0.3512, 0.9205], ["Ca", 0.3376, 0.9681, 0.7447], ["Y", 0.2595, 0.4938, 0.952], ["O", 0.6425, 0.8101, 0.9083], ["O", 0.4678, 0.4945, 0.9665], ["O", 0.9005, 0.956, 0.6557], ["O", 0.3321, 0.1697, 0.6056], ["Ca", 0.5054, 0.2039, 0.5719], ["Ca", 0.0102, 0.8906, 0.6832], ["O", 0.2462, 0.6236, 0.6561], ["Y", 0.1921, 0.6691, 0.5742], ["O", 0.6809, 0.8401, 0.5501], ["Ca", 0.8362, 0.5264, 0.5775], ["O", 0.112, 0.1018, 0.7107], ["Y", 0.9128, 0.2264, 0.8432], ["O", 0.6568, 0.8339, 0.6031], ["O", 0.3853, 0.7339, 0.7818], ["O", 0.3935, 0.0504, 0.7051], ["O", 0.2063, 0.9595, 0.6552], ["Ca", 0.9759, 0.3248, 0.573], ["O", 0.4787, 0.4726, 0.5497], ["Ca", 0.5246, 0.8764, 0.5715], ["Ca", 0.6835, 0.8962, 0.6756], ["Y", 0.3354, 0.6372, 0.7424], ["O", 0.0213, 0.1404, 0.8622], ["O", 0.9287, 0.6601, 0.6676]]}, "definitions": "The barrier for holes is the channel's valence edge less the insulator's, and that for electrons is the insulator's conduction edge less the channel's. By our own rule, the glass's valence edge passes over one filled level for every 20 anions, which in oxides usually puts it 0.2 to 0.7 eV under the highest, and with nitrogen can put it further. Its conduction edge passes over up to as many empty levels that are spread over fewer than ten atoms.", "run_times": ["r²SCAN and HSE06 on the channel's crystal (8 atoms): 8 s on 16 vCPUs (Intel Xeon).", "melt, quench and vibrations of the glass with PET-MAD, 6 runs (101 atoms): 681 to 1,760 s each on 4 vCPUs (AMD EPYC, Intel Xeon).", "r²SCAN relaxation of the glass in the DFT code, 6 runs (101 atoms): 188 to 1,106 s each on 16 vCPUs (Intel Xeon).", "levels of the glass in the DFT code, once with HSE06 and twice with dielectric-dependent PBE0, 6 runs (101 atoms): 273 to 957 s each on 16 vCPUs (Intel Xeon).", "melt and quench of the insulator on the channel with PET-MAD, 10 runs (281 atoms): 476 to 1,694 s each on 16 vCPUs (AMD EPYC, Intel Xeon).", "r²SCAN relaxation of the stack in the DFT code, 10 runs (377 atoms): 290 to 853 s each on 16 vCPUs (Intel Xeon)."]}